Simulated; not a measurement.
{"formula": "PbZr3O4F6", "space_group": "Fm-3m", "property": "spin–orbit splittings at the band edges", "method": {"name": "r²SCAN with spin–orbit coupling", "program": "dft", "known_error": "In our tests on 11 semiconductors with no atom heavier than tellurium, r²SCAN's split-off energies were typically 5% under the measured ones (in Carrier and Wei, arXiv:cond-mat/0403409), while its gaps are usually too narrow, and its spin splittings have had only one test against measurement (Sakano et al., arXiv:1205.3005)."}, "notes": ["The bands, and so the gap, were made self-consistent with spin–orbit coupling, with no atom moved.", "The crystal has an inversion, which with time reversal keeps every level twofold, so no band's spins are split.", "The remaining notes are on the crystal's structure and ground state.", "The gap in r²SCAN is typically 20 to 30% too narrow, by our tests.", "With spin–orbit coupling a gap in r²SCAN is usually too narrow, so it needn't be nearer the real one than the gap without."], "structure": {"cell": {"a": 10.947}, "sites": [["Pb", "8c", 0.25, 0.25, 0.25], ["Zr", "24e", 0.2769, 0, 0], ["O", "32f", 0.3841, 0.3841, 0.3841], ["F", "48h", 0, 0.164, 0.164]], "relaxed_in": "r²SCAN", "starting_structure": "a calculated one from the Materials Project"}, "values": {"r²SCAN_gap_without_the_coupling_eV": 3.3, "r²SCAN_gap_with_the_coupling_eV": 3.06, "valence_top_at": "Γ", "conduction_bottom_at": "X", "valence_spin_splitting_meV": 0, "valence_spin_splitting_coefficient_α_eV_Å": 0, "conduction_spin_splitting_meV": 0, "conduction_spin_splitting_coefficient_α_eV_Å": 0}, "ground_state": {"method": "r²SCAN", "program": "dft", "energy_above_hull_meV_per_atom": 0, "magnetic_order": "none"}, "notes_on_the_results": {"notes": ["Without the coupling, neither edge is a threefold level that lies clear of the other bands, so no split-off energy is given."]}, "run_times": {"this_property": ["r²SCAN+SOC single point with band energies (28 atoms, 3×3×3 k-mesh, with a search for the band edges over many further k-points): 16 s on 16 vCPUs (AMD EPYC)."]}}